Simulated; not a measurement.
{"formula": "NiVSbO6", "space_group": "P-31c", "property": "electric field gradients and quadrupole couplings", "method": {"name": "r²SCAN+U (U = 2.4 eV on Ni and 1 eV on V)", "program": "our DFT code", "known_error": "In our tests on 74 crystals, none a known magnet or with a U, 83 quadrupole couplings lay typically 10% from the measured ones, but small ones can be far off, and in four salts with nearly degenerate d orbitals Fe's Mössbauer splittings were mostly 1.6 to 3 times too large."}, "notes": ["The gradients are for atoms at rest. Vzz is the tensor's principal value of largest size. A coupling is the size of eQVzz/h, for the isotope's tabulated quadrupole moment Q (Stone, IAEA, INDC(NDS)-0833, 2021).", "Spin–orbit coupling is left out, which can move the gradients at and beside Sb. In our tests it moved some heavy elements' by next to nothing, and Bi's in Bi₂Se₃ by over half.", "The gradient at Ni is less sure than the known error says. In our repeats of gradients over 0.3 × 10²¹ V/m² that passed our other checks, our DFT code's and VASP's sizes differed by over a quarter at 17 of 48 sites of Ni and 12 of 44 of Ir, against 4% of all others.", "The gradients are those of the magnetic state, whose order, uneven filling of the orbitals or slight distortion can give a site a gradient or an asymmetry that the structure's symmetry forbids. Where it makes a site's atoms differ, the largest is given. An NQR line leaves out the hyperfine field of that order, which would split it.", "The remaining notes are on the crystal's structure and ground state.", "In our tests on oxides of divalent Mn or Ni, the gap in r²SCAN with a U was mostly too narrow, by up to 1.8 eV.", "r²SCAN+U can choose the wrong magnetic order, or give one to a crystal that really has none."], "structure": {"cell": {"a": 5.021, "c": 8.791}, "sites": [["Ni", "2b", 0, 0, 0], ["V", "2c", "1/3", "2/3", 0.25], ["Sb", "2d", "2/3", "1/3", 0.25], ["O", "12i", 0.015, 0.3604, 0.1319]], "relaxed_in": "r²SCAN+U (U = 2.4 eV on Ni and 1 eV on V)", "starting_structure": "a calculated one from the Alexandria database"}, "values": {"sites": {"Ni": {"Vzz_1e21_V_per_m2": -0.26, "asymmetry": 0.04, "isotope": "61Ni", "quadrupole_coupling_size_MHz": 1.02, "highest_NQR_line_MHz": 0.509}, "V": {"Vzz_1e21_V_per_m2": 1.79, "asymmetry": 0.0, "isotope": "51V", "quadrupole_coupling_size_MHz": 2.25, "highest_NQR_line_MHz": 0.482}, "Sb": {"Vzz_1e21_V_per_m2": 4.03, "asymmetry": 0.0, "Vzz_axis": "along c", "isotope": "121Sb", "quadrupole_coupling_size_MHz": 52.9, "highest_NQR_line_MHz": 15.9}, "O": {"Vzz_1e21_V_per_m2": -6.23, "asymmetry": 0.76, "isotope": "17O", "quadrupole_coupling_size_MHz": 3.85, "highest_NQR_line_MHz": 1.06}}}, "ground_state": {"method": "r²SCAN+U", "program": "our DFT code", "energy_above_hull_meV_per_atom": 144, "magnetic_order": "antiferromagnetic"}, "notes_on_the_results": {"notes": ["By Löwdin's projections, Sb's p orbital along the axis of Vzz holds 0.57 electrons, and the two across it 0.59 each on average. These counts move charge from anions to cations, so they compare only between sites with like neighbours, and to about 0.03 electron. In our tests an imbalance of under 0.2 electron followed the gradient poorly."]}, "run_times": {"this_property": ["Our DFT code, r²SCAN+U single point with electric field gradients (36 atoms, 160 k-points, spin-polarised): 62 s on 16 vCPUs (AMD EPYC).", "Our DFT code, r²SCAN+U single point (36 atoms, 160 k-points, spin-polarised): 54 s on 16 vCPUs (AMD EPYC).", "Together these used 31 vCPU-minutes."]}}